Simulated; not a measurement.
{"formula": "KNaNpBr6", "space_group": "P-31c", "property": "Mössbauer parameters", "of": {"nucleus": "237Np"}, "method": {"name": "r²SCAN", "program": "dft", "known_error": "In our tests its isomer shifts missed 6 measured ones by 6 mm/s on average, of a range of 92."}, "notes": ["The parameters are for atoms at rest. They are calculated with harder PAW data than usual. Velocities are for the γ ray of 59.54 keV. They are calculated without the U, on the structure and in the magnetic order that r²SCAN+U gave. The coupling is eQVzz, for the ground level's tabulated quadrupole moment Q of +3886 mb (Stone, IAEA, INDC(NDS)-0833, 2021).", "The isomer shift is against NpAl₂, from the density at the nucleus by a straight line that is fitted to the measured shifts of 6 sites. So few sites, of which only one is in a metal, make the known error itself unsure. The one of Np(VI) was missed by 16 mm/s when it was left out of the fit. We haven't compared this nucleus's calculated couplings with measured ones.", "Spin–orbit coupling is left out, which can move the gradients at and beside Np. In our tests it moved some heavy elements' by next to nothing, and Bi's in Bi₂Se₃ by over half.", "The gradients are those of the magnetic state, whose order, uneven filling of the orbitals or slight distortion can give a site a gradient or an asymmetry that the structure's symmetry forbids.", "The remaining notes are on the crystal's structure and ground state.", "The ground state's moments on neptunium are the spins alone, without the orbital moments that spin–orbit coupling brings. The real moments on neptunium, and their order, may be quite different, or they may vanish.", "With spin–orbit coupling a gap in r²SCAN+U is usually too narrow, so it needn't be nearer the real one than the gap without.", "r²SCAN+U can choose the wrong magnetic order, or give one to a crystal that really has none."], "caution": "The crystal's structure or ground state is in some doubt; see the notes after the results.", "structure": {"cell": {"a": 7.443, "c": 13.965}, "sites": [["K", "2b", 0, 0, 0], ["Na", "2c", "1/3", "2/3", 0.25], ["Np", "2d", "2/3", "1/3", 0.25], ["Br", "12i", 0.0192, 0.3723, 0.6351]], "relaxed_in": "r²SCAN+U (U = 1 eV on Np)", "starting_structure": "a calculated one from the Alexandria database"}, "values": {"sites": {"Np": {"isomer_shift_mm_per_s": -2, "quadrupole_coupling_mm_per_s": null}}}, "ground_state": {"method": "r²SCAN+U", "program": "dft", "energy_above_hull_meV_per_atom": 2, "magnetic_order": "ferromagnetic", "kind_of_order_is_decided_in_this_method": false}, "notes_on_the_results": {"notes": ["At Np the calculation gives a quadrupole coupling eQVzz of −1.13 mm/s, from Vzz = −0.58 along c and η = 0, with Vzz in 10²¹ V/m².", "No quadrupole coupling is given as a value, since the f shell may be partly filled, and this calculation can't be relied on for which of its orbitals are filled.", "No hyperfine field is given, since at Np it usually comes mostly from the 5f electrons' orbital moment, which needs spin–orbit coupling.", "The remaining notes are on the crystal's structure and ground state.", "The magnetic order is undecided, since the lowest states are too close to rank with confidence. The spins lie 7.4 Å or more apart and hardly couple, so they would be paramagnetic at all but the lowest temperatures.", "The gap depends on the order: in r²SCAN+U and on the same k-points, another state, with opposed spins and no net moment, has a gap that is 0.11 eV wider.", "The electrons with a U may settle in several states, and this is the lowest that a search found in this cell."]}, "run_times": {"this_property": ["r²SCAN single point (18 atoms, 18 k-points, spin-polarised): 27 s on 4 vCPUs (AMD EPYC).", "r²SCAN single point (18 atoms, 75 k-points, spin-polarised): 21 s on 16 vCPUs (Intel Xeon).", "r²SCAN single point with electric field gradients (18 atoms, 75 k-points, spin-polarised, 800 eV cutoff): 65 s on 16 vCPUs (Intel Xeon).", "Together these used 25 vCPU-minutes."]}}